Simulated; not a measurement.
{"formula": "Ba5Pt2AlO11", "space_group": "Pnma", "property": "electric field gradients and quadrupole couplings", "method": {"name": "r²SCAN", "program": "dft", "known_error": "In our tests on 74 crystals, none a known magnet or with a U, 83 quadrupole couplings lay typically 10% from the measured ones, but small ones can be far off, and in four salts with nearly degenerate d orbitals Fe's Mössbauer splittings were mostly 1.6 to 3 times too large."}, "notes": ["The gradients are for atoms at rest. Vzz is the tensor's principal value of largest size. A coupling is the size of eQVzz/h, for the isotope's tabulated quadrupole moment Q (Stone, IAEA, INDC(NDS)-0833, 2021). A site's number counts its element's sites in the structure's order.", "Spin–orbit coupling is left out, which can move the gradients at and beside Pt. In our tests it moved some heavy elements' by next to nothing, and Bi's in Bi₂Se₃ by over half.", "The gradients are those of the magnetic state, whose order, uneven filling of the orbitals or slight distortion can give a site a gradient or an asymmetry that the structure's symmetry forbids. Where it makes a site's atoms differ, the largest is given. An NQR line leaves out the hyperfine field of that order, which would split it.", "The remaining notes are on the crystal's structure and ground state.", "Without a U, r²SCAN can turn an insulating oxide or halide with moments into a metal.", "r²SCAN can give a metal moments that are too large, or that the real one lacks, and can choose the wrong order."], "caution": "Some of these results are doubtful; see the notes after them.", "values": {"sites": {"Ba1": {"Vzz_1e21_V_per_m2": 3.71, "asymmetry": 0.68, "isotope": "137Ba", "quadrupole_coupling_size_MHz": 21.2, "highest_NQR_line_MHz": 11.4}, "Ba2": {"Vzz_1e21_V_per_m2": 8.81, "asymmetry": 0.17, "isotope": "137Ba", "quadrupole_coupling_size_MHz": 50.3, "highest_NQR_line_MHz": 25.3}, "Ba3": {"Vzz_1e21_V_per_m2": -3.33, "asymmetry": 0.01, "isotope": "137Ba", "quadrupole_coupling_size_MHz": 19.0, "highest_NQR_line_MHz": 9.51}, "Ba4": {"Vzz_1e21_V_per_m2": -17.9, "asymmetry": 0.4, "isotope": "137Ba", "quadrupole_coupling_size_MHz": 102, "highest_NQR_line_MHz": 52.3}, "Ba5": {"Vzz_1e21_V_per_m2": 5.05, "asymmetry": 0.74, "isotope": "137Ba", "quadrupole_coupling_size_MHz": 28.8, "highest_NQR_line_MHz": 15.7}, "Pt1": {"Vzz_1e21_V_per_m2": null}, "Pt2": {"Vzz_1e21_V_per_m2": null}, "Al": {"Vzz_1e21_V_per_m2": -2.2, "asymmetry": 0.66, "Vzz_axis": "at 35° to its shortest bond (to O)", "isotope": "27Al", "quadrupole_coupling_size_MHz": 7.81, "highest_NQR_line_MHz": 2.19}, "O1": {"Vzz_1e21_V_per_m2": 13.1, "asymmetry": 0.11, "isotope": "17O", "quadrupole_coupling_size_MHz": 8.1, "highest_NQR_line_MHz": 2.42}, "O2": {"Vzz_1e21_V_per_m2": -1.35, "asymmetry": 0.6, "isotope": "17O", "quadrupole_coupling_size_MHz": 0.833, "highest_NQR_line_MHz": 0.235}, "O3": {"Vzz_1e21_V_per_m2": -0.65, "asymmetry": 0.82, "isotope": "17O", "quadrupole_coupling_size_MHz": 0.4, "highest_NQR_line_MHz": 0.109}, "O4": {"Vzz_1e21_V_per_m2": 13.4, "asymmetry": 0.12, "isotope": "17O", "quadrupole_coupling_size_MHz": 8.28, "highest_NQR_line_MHz": 2.48}, "O5": {"Vzz_1e21_V_per_m2": -10.0, "asymmetry": 0.18, "isotope": "17O", "quadrupole_coupling_size_MHz": 6.19, "highest_NQR_line_MHz": 1.85}, "O6": {"Vzz_1e21_V_per_m2": -11.1, "asymmetry": 0.48, "isotope": "17O", "quadrupole_coupling_size_MHz": 6.87, "highest_NQR_line_MHz": 1.98}, "O7": {"Vzz_1e21_V_per_m2": 13.4, "asymmetry": 0.41, "isotope": "17O", "quadrupole_coupling_size_MHz": 8.27, "highest_NQR_line_MHz": 2.4}, "O8": {"Vzz_1e21_V_per_m2": 10.9, "asymmetry": 0.11, "isotope": "17O", "quadrupole_coupling_size_MHz": 6.76, "highest_NQR_line_MHz": 2.02}}}, "structure": {"cell": {"a": 18.922, "b": 5.764, "c": 11.131}, "sites": [["Ba", "4c", 0.0281, 0.25, 0.1034], ["Ba", "4c", 0.0693, 0.25, 0.4748], ["Ba", "4c", 0.2471, 0.25, 0.8806], ["Ba", "4c", 0.326, 0.25, 0.5524], ["Ba", "4c", 0.3621, 0.25, 0.1957], ["Pt", "4c", 0.067, 0.25, 0.7952], ["Pt", "4c", 0.4323, 0.25, 0.7979], ["Al", "4c", 0.1906, 0.25, 0.2458], ["O", "4c", 0.1512, 0.25, 0.6904], ["O", "4c", 0.2302, 0.25, 0.1048], ["O", "4c", 0.251, 0.25, 0.3626], ["O", "4c", 0.4056, 0.25, 0.9702], ["O", "4c", 0.4701, 0.25, 0.6239], ["O", "8d", 0.0123, 0.0231, 0.6827], ["O", "8d", 0.102, 0.0143, 0.9057], ["O", "8d", 0.1386, 0.5012, 0.2587]], "relaxed_in": "r²SCAN", "starting_structure": "a guess, made by putting other elements into another crystal's structure, and relaxing or resizing it with learned potentials"}, "ground_state": {"method": "r²SCAN", "program": "dft", "energy_above_hull_meV_per_atom": 0, "magnetic_order": "ferromagnetic", "kind_of_order_is_decided_in_this_method": false}, "notes_on_the_results": {"notes": ["In 10²¹ V/m², Vzz comes out as +13.6 (asymmetry 0.14) at Pt1 and −5.75 (asymmetry 0.94) at Pt2. That isn't given as a value, since it's what is left of large parts that cancel, on which our codes have disagreed.", "By Löwdin's projections, Al's p orbital along the axis of Vzz holds 0.46 electrons, and the two across it 0.46 each on average. These counts move charge from anions to cations, so they compare only between sites with like neighbours, and to about 0.03 electron. In our tests an imbalance of under 0.2 electron followed the gradient poorly.", "At Ba1, Ba2, Ba3, Ba4, Ba5, O1, O2, O3, O4, O5, O6, O7 and O8, a coarser mesh of k-points may change the gradient by up to a quarter, or by 0.04 × 10²¹ V/m² where it is small.", "Where the asymmetry is near 1, Vzz's sign and axis say little.", "The remaining notes are on the crystal's structure and ground state.", "The magnetic order is undecided, since the lowest states are too close to rank with confidence.", "The ground state's Fermi level lies about 0.1 eV below a gap of about 2.4 eV, with 4 holes between them for every 76 atoms.", "Spin–orbit coupling takes the ground state's largest spin moment from 0.24 to 0.07 μB."]}, "run_times": {"this_property": ["r²SCAN single point with electric field gradients, 2 runs (76 atoms, spin-polarised): 8.2 min (48 k-points) and 9.6 min (84 k-points) on 16 vCPUs (Intel Xeon).", "r²SCAN single point (76 atoms, 72 k-points, spin-polarised): 14 min on 16 vCPUs (Intel Xeon).", "Together these used 8.4 vCPU-hours."]}}